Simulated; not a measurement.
{"formula": "YAu2", "space_group": "I4/mmm", "property": "electron–phonon coupling and superconductivity", "method": {"name": "Harmonic phonons and their coupling to the electrons by linear response in r²SCAN, without spin–orbit coupling, and then the isotropic Eliashberg equations, with an assumed μ* of 0.13, the conventional value (arXiv:cond-mat/9604124), which we take at the phonons' root mean square energy", "program": "dft", "known_error": "In our tests on 39 superconductors it gave 0.3 to 5.5 times the measured transition temperature, and typically 1.3 times, on 20 its λ was typically 1.5 times the value inferred from experiment, and a few metals that hardly superconduct, or don't, got transitions of up to 12 K."}, "notes": ["The mesh of phonons stands for a supercell 11 Å wide. The electrons' smearing of 0.4 eV, with which the phonons were calculated, can hide a weak charge-density wave. For the sums over the Fermi surface, the phonons and their coupling were interpolated onto a much denser mesh.", "Spin–orbit coupling is left out, which may matter with Au.", "A transition temperature of zero means that none was found down to 0.1 K."], "caution": "Some of these results are doubtful; see the notes after them.", "structure": {"cell": {"a": 3.727, "c": 9.014}, "sites": [["Y", "2a", 0, 0, 0], ["Au", "4e", 0, 0, 0.3347]], "relaxed_in": "r²SCAN", "starting_structure": "a calculated one from the Materials Project"}, "values": {"electron_phonon_coupling_lambda": 0.22, "lambda_by_the_element_that_moves": {"Y": 0.06, "Au": 0.16}, "three_lowest_branches_share_of_lambda_percent": 45, "most_strongly_coupled_share_of_the_zone_that_gives_half_of_lambda_percent": 43, "superconducting_temperature_K": 0.0, "superconducting_temperature_at_other_mu_star_K": {"0.10": 0, "0.16": 0}, "superconducting_temperature_anisotropic_K": 0.0, "sommerfeld_coefficient_with_phonon_enhancement_mJ_per_K2_per_mol_of_formula_units": 3.0, "states_of_both_spins_at_fermi_level_per_eV_per_atom": 0.34, "plasma_energy_eV": 4.9, "root_mean_square_fermi_speed_1e6_m_per_s": 0.75, "coupling_weighted_logarithmic_mean_phonon_energy_meV": 9.6, "coupling_weighted_root_mean_square_phonon_energy_meV": 12, "lambda_times_mean_square_phonon_energy_meV2": 34, "phonon_energy_below_which_half_of_lambda_lies_meV": 8.5, "highest_phonon_energy_meV": 24}, "ground_state": {"method": "r²SCAN", "program": "dft", "energy_above_hull_meV_per_atom": 0, "magnetic_order": "none"}, "notes_on_the_results": {"notes": ["With an eighth of the points on the mesh for the Fermi surface, λ comes out 1% higher. The full mesh's density of states is within 3% of the converged one. The phonons' own mesh wasn't refined. The phonons were calculated directly at none of the wavevectors that would double the primitive cell, so an instability there could be missed."]}, "run_times": {"this_property": ["r²SCAN single point (3 atoms, 147 k-points): 6 s on 4 vCPUs (Intel Xeon).", "r²SCAN relaxation (3 atoms, 576 k-points, 4 steps): 9 s on 4 vCPUs (AMD EPYC).", "r²SCAN relaxation (3 atoms, 3,888 k-points, 4 steps): 10 s on 16 vCPUs (AMD EPYC).", "r²SCAN DFPT electron–phonon coupling with its ground state, Boltzmann resistivity and Eliashberg equations (3 atoms, 9×9×9 k-mesh, 3×3×3 q-mesh, 22×22×22 fine k- and q-mesh): 15 min on 16 vCPUs (AMD EPYC).", "Together these used 4.0 vCPU-hours."]}}